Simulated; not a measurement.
{"formula": "Sr5Ca3Mn3Ti5O24", "space_group": "P1", "property": "effective masses", "method": {"name": "r²SCAN+U without spin–orbit coupling or phonons, as the bare bands' conductivity masses, averaged over each edge's carriers at 300 K", "program": "The DFT code and BoltzTraP2 26.3.1", "known_error": "We have no test on magnets, whose masses depend strongly on the functional and the U."}, "notes": ["A carrier's mass is the harmonic mean over directions.", "The distance to the next band is the least at one k-point, among the states within 0.1 eV of the edge.", "A density-of-states mass is that of one band with both spins which would hold as many carriers.", "The moments are held in their order, which a real crystal may have lost at 300 K. Another order, even of nearly the same energy, can halve or double a heavy mass.", "These masses can depend strongly on the U, and with the same U two codes differed by a quarter in one of our tests. Real carriers in such a crystal may hop as small polarons, which are left out.", "The remaining notes are on the crystal's structure and ground state.", "In our tests on oxides, the gap in r²SCAN with a U missed measured ones by 0.5 eV on average, and was about as often too wide as too narrow.", "r²SCAN+U can choose the wrong magnetic order, or give one to a crystal that really has none."], "caution": "Some of these results are doubtful; see the notes after them.", "structure": {"cell": {"a": 7.692, "b": 7.676, "c": 7.668, "alpha": 90, "beta": 90.01, "gamma": 89.88}, "sites": [["Sr", "1a", 0, 0, 0], ["Sr", "1a", 0.0058, -0.0099, 0.5029], ["Sr", "1a", 0.4952, -0.0131, 0.5029], ["Sr", "1a", 0.5009, 0.4938, 0.5028], ["Sr", "1a", 0.4882, 0.9961, 0.9996], ["Ca", "1a", 0.012, 0.4871, 0.5055], ["Ca", "1a", 0.0028, 0.5065, 1.0005], ["Ca", "1a", 0.4798, 0.5041, 0.9998], ["Mn", "1a", 0.2478, 0.2485, 0.7524], ["Mn", "1a", 0.2468, 0.7429, 0.7525], ["Mn", "1a", 0.2465, 0.7434, 0.2505], ["Ti", "1a", 0.2469, 0.2487, 0.2504], ["Ti", "1a", 0.7496, 0.249, 0.251], ["Ti", "1a", 0.7503, 0.2492, 0.7525], ["Ti", "1a", 0.7506, 0.7415, 0.251], ["Ti", "1a", 0.7505, 0.7418, 0.7524], ["O", "1a", 0.2242, 0.496, 0.7705], ["O", "1a", 0.2284, 0.7249, 0.5024], ["O", "1a", 0.2705, 0.2612, 0.5059], ["O", "1a", 0.223, 0.5002, 0.2363], ["O", "1a", 0.224, 0.2382, 0.9975], ["O", "1a", 0.2629, -0.0052, 0.7401], ["O", "1a", 0.2633, 0.7513, 0.0014], ["O", "1a", 0.2652, 0.9915, 0.262], ["O", "1a", 0.4945, 0.2691, 0.7809], ["O", "1a", 0.4924, 0.7236, 0.2599], ["O", "1a", 0.4919, 0.7271, 0.7436], ["O", "1a", 0.4983, 0.2728, 0.2235], ["O", "1a", 0.7341, -0.0044, 0.2188], ["O", "1a", 0.7378, -0.0045, 0.7841], ["O", "1a", 0.7806, 0.285, 0.001], ["O", "1a", 0.7358, 0.6989, 0.0014], ["O", "1a", 0.7232, 0.2155, 0.5023], ["O", "1a", 0.7753, 0.4963, 0.2938], ["O", "1a", 0.7704, 0.496, 0.7106], ["O", "1a", 0.7547, 0.7775, 0.5021], ["O", "1a", 1.001, 0.2303, 0.2767], ["O", "1a", 1.0047, 0.2346, 0.7247], ["O", "1a", 1.0024, 0.7567, 0.7687], ["O", "1a", 1.0022, 0.7621, 0.2342]], "relaxed_in": "r²SCAN+U (U = 1.7 eV on Mn and 1.4 eV on Ti)", "starting_structure": "a calculated one from the Materials Project"}, "values": {"electron_mass_mₑ": 0.56, "electron_masses_by_direction_mₑ": {"at 11° from c": 0.37, "at 11° from the normal to the ac plane": 0.38, "along a": 23}, "electron_density_of_states_mass_mₑ": 0.95, "effective_density_of_conduction_states_at_300_K_per_cm3": 2.3e+19, "conduction_bottom_at": "Γ", "distance_to_the_next_conduction_band_of_its_spin_eV": 0.4, "distance_to_the_conduction_bottom_of_the_other_spin_eV": 0.01, "hole_mass_mₑ": 2.5, "hole_masses_by_direction_mₑ": {"at 2° from the normal to the bc plane": 1.7, "at 2° from b": 2.5, "along c": 5.0}, "hole_density_of_states_mass_mₑ": 3.8, "effective_density_of_valence_states_at_300_K_per_cm3": 1.9e+20, "valence_top_at": "Γ", "distance_to_the_next_valence_band_of_its_spin_eV": 0.0, "distance_to_the_valence_top_of_the_other_spin_eV": 0.03}, "ground_state": {"method": "r²SCAN+U", "program": "dft", "energy_above_hull_meV_per_atom": 21, "magnetic_order": "ferrimagnetic", "kind_of_order_is_decided_in_this_method": false}, "notes_on_the_results": {"notes": ["The gap of these bands, 1.21 eV, is well under HSE06's, 2.26, but HSE06 can overstate the gaps of such compounds, so either may be the nearer.", "The remaining notes are on the crystal's structure and ground state.", "The crystal's relaxation moved far from the starting structure.", "The magnetic order is undecided, since the lowest states are too close to rank with confidence."]}, "run_times": {"this_property": ["r²SCAN+U single point with band energies, 8 runs (40 atoms, 96 k-points, spin-polarised): from 1.8 min (bands at 1 k-point) to 7.8 min (bands at 292 k-points) on 16 vCPUs (AMD EPYC), summing to 43 min.", "BoltzTraP2, band interpolation and Boltzmann transport (40 atoms, 22 bands, 594 irreducible k-points): 11 s on 4 vCPUs (Intel Xeon).", "Together these used 11 vCPU-hours."]}}